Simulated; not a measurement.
{"formula": "Li2O2", "space_group": "P-62m", "property": "point defect", "of": {"defect": "C on O's site", "site": ["O", "4h", "1/3", "2/3", 0.1917]}, "method": {"name": "HSE06 supercell at one k-point, with the atoms held where r²SCAN left them after a search in PBEsol, and corrected for its size", "program": "VASP 6.6.1, with our DFT code for the band gap and the permittivities, and pydefect 0.10.1 for the correction", "known_error": "Only two deep acceptors' levels were checked, which were 0.06 and 0.13 eV deeper than measured; it binds localised holes less deeply than our study in r²SCAN, by up to 2 eV in the widest gaps."}, "notes": ["Charges from 0 to −2 were calculated, in a supercell of 96 atoms whose images lie 9.5 Å apart. There, at one mean-value k-point, away from Γ, VASP relaxed eleven defect structures with PBEsol, and then, with r²SCAN, the best at each charge that the defect held. A relaxation stops, often at its first step in the second functional, once it is predicted to gain under 4 meV more in the first or 8 meV in the second, and that gain is counted. One that runs out of steps may have up to 50 meV left. The size correction (after Kumagai and Oba) uses a static permittivity of 6.8 to 11.5 by axis. Of two sites it is on the one that is lowest at a charge of −2, by 0.58 eV in PBEsol. Its other charges were started only there, and on another site its levels may differ.", "Only the nearest neighbours are listed, so longer bonds may be left out.", "The remaining notes are on the crystal's structure and ground state.", "The gap in r²SCAN is typically 20 to 30% too narrow, by our tests."], "caution": "Some of these results are doubtful; see the notes after them.", "values": {"host_band_gap_eV": 4.23, "stable_charges": [0, -2], "further_charges_may_be_stable": true, "transition_levels": [{"charges": "0/-2", "above_valence_band_eV": 2.43, "below_conduction_band_eV": 1.8}]}, "structure": {"cell": {"a": 5.306, "c": 3.953}, "sites": [["Li", "3f", 0.311, 0, 0], ["Li", "3g", 0.6449, 0, 0.5], ["O", "2e", 0, 0, 0.3097], ["O", "4h", "1/3", "2/3", 0.1917]], "relaxed_in": "r²SCAN", "starting_structure": "a guess, made by putting other elements into another crystal's structure, and relaxing or resizing it with learned potentials"}, "ground_state": {"method": "r²SCAN", "program": "our DFT code", "energy_above_hull_meV_per_atom": 14, "magnetic_order": "none"}, "notes_on_the_results": {"notes": ["VASP then ran HSE06 on three of the defect's structures and on the perfect cell, with the atoms held. Those are the states that were stable in r²SCAN or might become so, and the hybrid hasn't tested any other charge. The valence-band top is the perfect cell's highest level, moved by r²SCAN's step from its k-point to the true top, and the gap of 4.2 eV is HSE06's by our DFT code.", "As the Fermi level rises through the gap, the defect's charge goes from 0 to −2. (0/−2) lies 2.43 eV above the valence-band top and 1.80 eV below the conduction-band bottom. It takes more than one electron at once (negative U), and there the charge −1 lies 0.66 eV higher. No positive state was found to be stable in the gap.", "Counting from the valence-band top, the study from r²SCAN's energies, in the same gap, has (0/−1) unsettled at 1.31 eV; (−1/−2) at 2.26 eV. That study's energy at a charge of −1 isn't plain r²SCAN's, whose self-interaction tends to spread a carrier. The trapped hole's energy is taken from its orbital, as calculated in the same structure without that carrier.", "At a charge of −2, it has 2 O at 1.29 to 1.34 Å, where O had 1 O at 1.52 Å, and lies 0.3 Å off the site, and one O atom has moved 1.6 Å towards the defect's site. At a charge of 0, it has 2 O at 1.31 Å, where O had 1 O at 1.52 Å, and lies 0.5 Å off the site, and one O atom has moved 1.6 Å towards the defect's site.", "At a charge of 0, HSE06 leaves a force of 1.2 eV/Å, net of any in the perfect cell, on an atom, so that state might gain up to some tenths of an eV by relaxing. With self-interaction taken out, the study in r²SCAN traps a hole 2.26 eV from the valence-band top, at a charge of −1. Methods can differ by half an eV or more on such a carrier, even on one structure.", "No run was made at a positive charge, since the search stops where PBEsol shows no level of the defect's own for more holes, so such a state isn't ruled out.", "HSE06 often makes so wide a gap too narrow, by a few tenths of an eV or, in the widest, by over 2 eV, so levels may lie further from one edge or both than is given, and one just inside the true gap may be missed.", "The remaining notes are on the crystal's structure and ground state.", "The crystal lies 14 meV per atom above another structure of this formula, one from the Materials Project in space group P6_3/mmc."]}, "run_times": {"this_property": ["Our DFT code, r²SCAN single point (12 atoms, 150 k-points): 6 s on 4 vCPUs (AMD EPYC).", "Our DFT code, HSE06 single point (12 atoms, 150 k-points): 11 s on 16 vCPUs (AMD EPYC).", "Our DFT code, r²SCAN single point with band energies (12 atoms, 288 k-points, bands at 4 k-points): 7 s on 4 vCPUs (AMD EPYC).", "Our DFT code, r²SCAN DFPT Γ-point phonons, permittivity and Born charges with their ground state (12 atoms, 150 k-points, further k-points of its own for the field's response): 25 s on 16 vCPUs (AMD EPYC).", "pydefect, finite-size charge corrections, 24 runs: 2 to 6 s each on 4 vCPUs, summing to 58 s.", "Its runs, timed or not, include those on the perfect crystal, and the semilocal search for the defect's structures."]}}